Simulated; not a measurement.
{"series": "Core levels after a step on α-cristobalite SiO₂(101) with 4.9 single silanols per nm²: first MMe₃ binds at O–H and loses Me as CH₄; and in this step O₃ enters the grafted atom's bond to Me", "what_changes": "the central atom M", "about": "These values are gathered from the members' own records, and the series may have further members that aren't given here. A pair of members is compared in the methods that have both. The methods disagree on it if two put it in opposite orders, each by more than any stated margin, and it's otherwise too close to tell if one is within that margin. Signs are counted likewise. A percentage is null where the mean size is within the margin. Agreement between methods doesn't show that they're right.", "quantities": [{"quantity": "O 1s binding energy from the clean face's vacuum level, in eV", "methods_and_checks": ["Plane-wave PAW DFT in VASP 6.6.1, as the difference of total energies with and without a core hole, corrected on a surface for the hole's periodic images. Each functional takes the same structure, which r²SCAN+rVV10 in our DFT code relaxed, mostly from a learned potential's proposal. Each element's binding energies are tied to one measured line, so the functionals' agreement on their size shows little, and it's their changes between members that test them. The runs have a frozen core, and on our test molecules r²SCAN's 2p shifts of Al, Si, P and S were on average 6 to 7% larger than all-electron PySCF's, by up to 0.6 eV, and some metals' were off by as large a share or more. A small shift whose initial- and final-state parts nearly cancel can be off by a larger one. A member with unlike atoms of an element gives the sort that its note names. Unless the quantity names an element, that atom can be of another element from one member to the next, as the one that binds comes first. Outside metals each face has its own zero, its vacuum level, so a change of binding energy between faces includes that of their potentials, and spectra wouldn't show it as it stands. Members can differ in their site and coverage, and their own records have the known errors."], "members": [{"member": "Ga", "note": "1s of O in C2H6GaO3, bonded to O and Ga; its sort is unchecked against measurements", "r²SCAN": 537.77, "HSE06": 537.87, "PBEsol": 537.83}, {"member": "In", "note": "1s of O in C2H6InO3, bonded to O and In; its sort is unchecked against measurements", "r²SCAN": 537.92, "HSE06": 537.99, "PBEsol": 538.01}], "agreement": {"margin": 0.1, "all methods": {"on_each_member's_sign": {"agree": 2, "disagree": 0}, "on_each_pair's_order": {"agree": 1, "disagree": 0}}, "HSE06 against r²SCAN": {"on_each_member's_sign": {"agree": 2, "disagree": 0}, "on_each_pair's_order": {"agree": 1, "disagree": 0}, "mean_difference": 0.085, "mean_absolute_difference_as_percent_of_the_mean_size": 0.0, "mean_absolute_difference_in_changes_between_members_as_percent_of_their_mean_size": 20.0}, "PBEsol against r²SCAN": {"on_each_member's_sign": {"agree": 2, "disagree": 0}, "on_each_pair's_order": {"agree": 1, "disagree": 0}, "mean_difference": 0.075, "mean_absolute_difference_as_percent_of_the_mean_size": 0.0, "mean_absolute_difference_in_changes_between_members_as_percent_of_their_mean_size": 20.0}}}, {"quantity": "C 1s binding energy from the clean face's vacuum level, in eV", "methods_and_checks": ["Plane-wave PAW DFT in VASP 6.6.1, as the difference of total energies with and without a core hole, corrected on a surface for the hole's periodic images. Each functional takes the same structure, which r²SCAN+rVV10 in our DFT code relaxed, mostly from a learned potential's proposal. Each element's binding energies are tied to one measured line, so the functionals' agreement on their size shows little, and it's their changes between members that test them. The runs have a frozen core, and on our test molecules r²SCAN's 2p shifts of Al, Si, P and S were on average 6 to 7% larger than all-electron PySCF's, by up to 0.6 eV, and some metals' were off by as large a share or more. A small shift whose initial- and final-state parts nearly cancel can be off by a larger one. A member with unlike atoms of an element gives the sort that its note names. Unless the quantity names an element, that atom can be of another element from one member to the next, as the one that binds comes first. Outside metals each face has its own zero, its vacuum level, so a change of binding energy between faces includes that of their potentials, and spectra wouldn't show it as it stands. Members can differ in their site and coverage, and their own records have the known errors."], "members": [{"member": "Ga", "note": "1s of C in C2H6GaO3, bonded to 3 H and O; its sort is unchecked against measurements", "r²SCAN": 291.53, "HSE06": 291.58, "PBEsol": 291.44}, {"member": "In", "note": "1s of C in C2H6InO3, bonded to 3 H and O; its sort is unchecked against measurements", "r²SCAN": 292.07, "HSE06": 292.14, "PBEsol": 291.98}], "agreement": {"margin": 0.1, "all methods": {"on_each_member's_sign": {"agree": 2, "disagree": 0}, "on_each_pair's_order": {"agree": 1, "disagree": 0}}, "HSE06 against r²SCAN": {"on_each_member's_sign": {"agree": 2, "disagree": 0}, "on_each_pair's_order": {"agree": 1, "disagree": 0}, "mean_difference": 0.06, "mean_absolute_difference_as_percent_of_the_mean_size": 0.0, "mean_absolute_difference_in_changes_between_members_as_percent_of_their_mean_size": 3.7}, "PBEsol against r²SCAN": {"on_each_member's_sign": {"agree": 2, "disagree": 0}, "on_each_pair's_order": {"agree": 1, "disagree": 0}, "mean_difference": -0.09, "mean_absolute_difference_as_percent_of_the_mean_size": 0.0, "mean_absolute_difference_in_changes_between_members_as_percent_of_their_mean_size": 0.0}}}, {"quantity": "shift from the substrate's own line, of a surface atom that the species has changed, in eV", "methods_and_checks": ["Plane-wave PAW DFT in VASP 6.6.1, as the difference of total energies with and without a core hole, corrected on a surface for the hole's periodic images. Each functional takes the same structure, which r²SCAN+rVV10 in our DFT code relaxed, mostly from a learned potential's proposal. Each element's binding energies are tied to one measured line, so the functionals' agreement on their size shows little, and it's their changes between members that test them. The runs have a frozen core, and on our test molecules r²SCAN's 2p shifts of Al, Si, P and S were on average 6 to 7% larger than all-electron PySCF's, by up to 0.6 eV, and some metals' were off by as large a share or more. A small shift whose initial- and final-state parts nearly cancel can be off by a larger one. A member with unlike atoms of an element gives the sort that its note names. Unless the quantity names an element, that atom can be of another element from one member to the next, as the one that binds comes first. Outside metals each face has its own zero, its vacuum level, so a change of binding energy between faces includes that of their potentials, and spectra wouldn't show it as it stands. Members can differ in their site and coverage, and their own records have the known errors."], "members": [{"member": "Ga", "note": "1s of surface O bonded to Si, and to Ga of the species; its sort is unchecked against measurements", "r²SCAN": -1.36, "HSE06": -1.35, "PBEsol": -1.29}, {"member": "In", "note": "1s of surface O bonded to Si, and to In of the species; its sort is unchecked against measurements", "r²SCAN": -1.7, "HSE06": -1.71, "PBEsol": -1.61}], "agreement": {"margin": 0.1, "all methods": {"on_each_member's_sign": {"agree": 2, "disagree": 0}, "on_each_pair's_order": {"agree": 1, "disagree": 0}}, "HSE06 against r²SCAN": {"on_each_member's_sign": {"agree": 2, "disagree": 0}, "on_each_pair's_order": {"agree": 1, "disagree": 0}, "mean_difference": 0.0, "mean_absolute_difference_as_percent_of_the_mean_size": 0.7, "mean_absolute_difference_in_changes_between_members_as_percent_of_their_mean_size": 5.9}, "PBEsol against r²SCAN": {"on_each_member's_sign": {"agree": 2, "disagree": 0}, "on_each_pair's_order": {"agree": 1, "disagree": 0}, "mean_difference": 0.08, "mean_absolute_difference_as_percent_of_the_mean_size": 5.2, "mean_absolute_difference_in_changes_between_members_as_percent_of_their_mean_size": 5.9}}}]}